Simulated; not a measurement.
{"material": "amorphous Al₀.₅La₀.₅O₁.₂₉N₀.₁₄ on 4H-SiC", "family": "amorphous insulators on GaN and silicon carbide", "design": {"channel": "4H-SiC", "host": "Al", "guest": "La", "share": 0.5, "nitrogen": 0.1}, "what": "band alignment of amorphous Al₀.₅La₀.₅O₁.₂₉N₀.₁₄ on 4H-SiC(0001)", "method": "The line-up is the mean of 10 stacks in r²SCAN, and the insulator's edges are the median of 6 vibrating cells in dielectric-dependent PBE0. All were quenched with the learned potential PET-MAD. The channel's edges are HSE06's, with spin–orbit coupling. The code is our DFT code, but for the channel's lattice and spin–orbit shift and the permittivity, which are VASP's. The interfaces are abrupt, with no interlayer. A stack has a gap if r²SCAN gives it over 0.3 eV at its one k-point. The others are averaged in, and the barriers are unsound if they are the majority. The optical permittivity is from r²SCAN in VASP.", "check_against_measurements": {"summary": "Barriers for holes were compared with 18 photoemission values from three groups, mostly of simple oxides on GaN. A change of insulator within one group's values was 0.63 eV off, against 1.03 eV for predicting no change, but among the metal oxides alone it was hardly better than predicting no change. Barriers for electrons failed the same check (1.6 eV off, no better than no change), and oxynitrides, the interface's own dipole and the other properties are unchecked.", "properties": {"barrier for holes": {"bar": "missed, with an error in a change of 0.63 eV, where 0.5 was allowed and predicting no change gives 1.03", "least_change_taken_as_resolved": "0.65 eV"}}, "failed": {"barrier for electrons": "an error in a change of 1.63 eV, against a bar of 0.50 and 1.60 for predicting no change"}}, "known_limit": "Against 12 measured cases on GaN and SiC, ten of this method's conduction edges were within about 0.8 eV, as often high as low. MgO's was about 3 eV too low, and that of an oxide of Al and Ti 1.5 eV too high. So a change in the barrier for electrons between insulators was no better than predicting none.", "caveats": ["By our own rule, a cell is partly crystallised if its cations' strongest Bragg peak is over half a perfect crystal's. Glassy ones have 0.15 to 0.4 of it, and some lie between.", "The hybrid's gaps of these glasses can miss those of real films by about 2 eV either way. Silica's is 9.9 eV against a measured 8.9 (Afanas'ev and Stesmans, 2000), and MgO's barriers on GaN are 2.3 eV for holes and 0.1 for electrons, against a measured 1.2 and 2.8 (Supardan and colleagues, 2019)."], "against_photoemission": "This very pair wasn't compared. In the check's Al₂O₃ on 4H-SiC, the insulator's conduction edge over the channel's valence edge is 0.82 eV below one group's measured value, and the barrier for holes is 0.71 eV above one group's measured value. In the check's Al₂Hf₂O₇ on 4H-SiC, the insulator's conduction edge over the channel's valence edge is 0.24 eV below one group's measured value, and the barrier for holes is 1.01 eV above one group's measured value. Nitrogen moves the valence edge, and this design may miss by another amount.", "percent_of_stacks_with_a_gap": 100.0, "channel_gap_ev": 3.137, "values": {"electron_barrier_ev": 0.627, "hole_barrier_ev": 1.393, "insulator_gap_ev": 5.157, "density_g_cm3": 4.866, "optical_permittivity": 3.644}, "standard_errors_of_sampling": {"electron_barrier_ev": 0.136, "hole_barrier_ev": 0.145, "insulator_gap_ev": 0.062, "density_g_cm3": 0.035, "optical_permittivity": 0.029}, "partly_crystallised_but_counted_with_the_rest": {"stacks": "0 of 10", "cells_of_the_glass": "0 of 6"}, "definitions": "The barrier for holes is the channel's valence edge less the insulator's, and that for electrons is the insulator's conduction edge less the channel's. By our own rule, the glass's valence edge passes over one filled level for every 20 anions, which in oxides usually puts it 0.2 to 0.7 eV under the highest, and with nitrogen can put it further. Its conduction edge passes over up to as many empty levels that are spread over fewer than ten atoms.", "run_times": ["r²SCAN and HSE06 on the channel's crystal in our DFT code (8 atoms): 8 s on 16 vCPUs (Intel Xeon).", "melt, quench and vibrations of the glass with PET-MAD, 6 runs (107 atoms): 2,384 to 3,358 s each on 4 vCPUs (AMD EPYC).", "r²SCAN relaxation of the glass in our DFT code, 6 runs (107 atoms): 308 to 1,019 s each on 16 vCPUs (AMD EPYC, Intel Xeon).", "levels of the glass in our DFT code, once with HSE06 and twice with dielectric-dependent PBE0, 6 runs (107 atoms): 234 to 487 s each on 16 vCPUs (AMD EPYC, Intel Xeon).", "melt and quench of the insulator on the channel with PET-MAD, 10 runs (277 atoms): 1,356 to 2,266 s each on 16 vCPUs (AMD EPYC).", "r²SCAN relaxation of the stack in our DFT code, 10 runs (373 atoms): 287 to 717 s each on 16 vCPUs (AMD EPYC, Intel Xeon)."]}